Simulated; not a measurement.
{"formula": "LiAmW2O8", "space_group": "P2/c", "property": "refractive index and optical absorption", "method": {"name": "r²SCAN by independent particles, moved to HSE06's gap, without excitons, local fields, phonons or spin–orbit coupling", "program": "dft", "known_error": "We have no test on magnets, and in our tests on 54 other crystals with direct gaps over 1.2 eV, it missed the refractive index measured below the gap by 3% on average."}, "notes": ["Spin–orbit coupling, which is left out, splits a partly filled f shell, and may change the gap and this spectrum markedly.", "The onsets share the error of HSE06's gap. We have no test on such magnets, and in our tests on four magnetic dioxides of actinides HSE06 missed the measured gap by 0.3 eV on average.", "Coordinates of k are in the reciprocal axes of the conventional cell.", "The remaining notes are on the crystal's structure and ground state.", "Nearly all the compounds of Am from which the hull is built are copies of like elements' compounds, so a missing competing phase is likelier than usual.", "A partly filled 5f shell has several states in r²SCAN, and a calculation can end in one that is up to 0.1 eV per atom above the lowest, with another gap and another ranking of the magnetic orders. In our tests against measurement, r²SCAN bound trivalent americium too weakly, by about 0.8 eV for each Am atom, and tetravalent by 0.4. So it can make americium divalent where it really isn't.", "The ground state's moments on americium are the spins alone, without the orbital moments that spin–orbit coupling brings. In trivalent americium, the usual kind, the orbital moment cancels the spin, so americium may really have no moment.", "r²SCAN puts the filled 5f levels of americium too high and the empty ones too low, so the real gap may be much wider than r²SCAN's, as it was by 1.5 to 2 eV in our tests of three dioxides.", "The ground state's two gaps alone don't show whether spin–orbit coupling has inverted the bands.", "With spin–orbit coupling a gap in r²SCAN is usually too narrow, unless the bands are inverted, so it needn't be nearer the real one than the gap without.", "r²SCAN can choose the wrong magnetic order, or give one to a crystal that really has none."], "caution": "Some of these results are doubtful; see the notes after them.", "values": {"refractive_index_at_long_wavelengths": 2.04, "electronic_permittivity": 4.16, "refractive_index_at_589_nm": 2.09, "refractive_index_at_589_nm_by_polarisation": {"along b": 2.04, "nearly perpendicular to the bc plane": 2.05, "at 4° from c": 2.18}, "birefringence_at_long_wavelengths": 0.117, "birefringence_at_589_nm": 0.136, "abbe_number": 21, "onset_of_direct_absorption_at_1_per_μm_eV": 3.05, "onset_above_band_gap_eV": 0.13, "onset_of_direct_absorption_at_10_per_μm_eV": 3.19, "direct_absorption_at_589_nm_per_μm": 0, "efficiency_of_an_ideal_solar_cell_0.5_μm_thick_by_direct_absorption_percent": 3.3}, "structure": {"cell": {"a": 4.949, "b": 6.124, "c": 11.002, "beta": 112.64}, "sites": [["Li", "2e", 0, 0.2155, 0.25], ["Am", "2f", 0.5, 0.6783, 0.25], ["W", "4g", 0.2668, 0.1711, 0.0221], ["O", "4g", 0.1431, 0.1062, 0.5929], ["O", "4g", 0.2179, 0.35, 0.1388], ["O", "4g", 0.295, 0.3573, 0.901], ["O", "4g", 0.3541, 0.08, 0.3875]], "relaxed_in": "r²SCAN", "starting_structure": "a guess, made by putting other elements into another crystal's structure, with its cell estimated from like compounds, by learned potentials and a fit to DFT's volumes"}, "ground_state": {"method": "r²SCAN", "program": "dft", "energy_above_hull_meV_per_atom": 10, "magnetic_order": "ferromagnetic", "kind_of_order_is_decided_in_this_method": false}, "notes_on_the_results": {"notes": ["Every transition is moved up by 2.52 eV, which makes the least direct gap 3.03 eV, as in HSE06. The band gap in HSE06 is 2.92 eV, and without phonons nothing is absorbed between the two.", "The transition across r²SCAN's least direct gap, at the zone-boundary point k = (0.5, 0, 0), is forbidden or nearly so: its Kane energy 2|p|²/m is under 0.01 eV. No transition at that point up to 3.0 eV higher has a mean Kane energy of 1 eV.", "The polarisations' onsets lie close together: their spread, from where one reaches 1 per μm to where all do, is 0.03 eV.", "Up to 10 eV, the mean ε₂, smoothed by 0.1 eV, has peaks of 1.2 at 3.2 eV, 1.6 at 6.0 eV and 7.3 at 8.2 eV.", "Sunlight (AM1.5G) offers 2.4 mA/cm² above the band gap of 2.92 eV, of which a film 500 nm thick on a mirror, with no reflection at its front, absorbs 1.4 by direct transitions. With only the radiative loss of a perfect absorber with that gap, a film's efficiency would be 3.3%. That is as uncertain as the absorption near the edge.", "The shift exceeds the gap that it corrects, so the strength of the absorption near the edge is uncertain. Where that absorption is strong, the index is uncertain too, even at long wavelengths. In a magnet one shift for all transitions is crude, and those within an ion's own shell, which colour many such crystals, are missing. With Am, spin–orbit coupling could lower the edge by anything from almost nothing to about 1.2 eV, and no value from this spectrum is corrected for that. If p, d or f levels of Am and W form a band edge, spin–orbit coupling mixes them, which can brighten a weak or forbidden transition, though not one that parity forbids. r²SCAN misplaces the f levels of Am, so the transitions from or to them are unreliable.", "The remaining notes are on the crystal's structure and ground state.", "The crystal lies 10 meV per atom above another structure of this formula, one built by analogy with a form of LiSmW₂O₈, in space group P-1.", "The magnetic order is undecided, since the lowest states are too close to rank with confidence.", "The gap depends on the order: in r²SCAN and on the same k-points, another state, with opposed spins and no net moment, has a gap that is 0.18 eV wider."]}, "run_times": {"this_property": ["HSE06 single point with band energies, 2 runs (24 atoms, 30 k-points, bands at 6 k-points, spin-polarised): 10 to 15 min each on 16 vCPUs (Intel Xeon).", "PBEsol+U single point, 2 runs (24 atoms, 12 k-points, spin-polarised): 32 to 80 s each on 4 vCPUs (Intel Xeon).", "PBEsol+U search for the lowest filling of the orbitals (24 atoms, 12 k-points, spin-polarised, light settings): 3.4 min on 4 vCPUs (Intel Xeon).", "r²SCAN single point with independent-particle optics, 2 runs (24 atoms, 160 k-points, spin-polarised): 2.7 min (1 k-point for the optics, 75 empty bands) and 24 min (112 empty bands, k·p interpolation between the k-points) on 16 vCPUs (Intel Xeon).", "Together these used 14 vCPU-hours."]}}